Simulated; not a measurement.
{"formula": "Mg2ZnSeS2", "space_group": "Cmc2_1", "property": "point defect", "of": {"defect": "S on Se's site"}, "method": {"name": "r²SCAN supercell at one k-point, searched from several starting structures in PBEsol, corrected for its size, and set against HSE06's band edges", "program": "VASP 6.6.1, with our DFT code for the band edges and the permittivity, and pydefect 0.10.1 for the correction", "known_error": "This sort of defect wasn't checked systematically, but donors' levels deeper than 0.1 eV were 0.4 eV from measured ones on average, and anion vacancies' 0.6 eV; formation energies were 0.5 eV off for Schottky and Frenkel pairs, nearly all in halides, and a like calculation of neutral oxygen vacancies was 0.8 eV off."}, "notes": ["Charges from +4 to −2 were calculated, in a supercell of 48 atoms whose images lie 9.6 Å apart. There, at one mean-value k-point, away from Γ, VASP relaxed 22 defect structures with PBEsol, and then, with r²SCAN, the best at each charge that the defect held. A relaxation stops, often at its first step in the second functional, once it is predicted to gain under 4 meV more in the first or 8 meV in the second, and that gain is counted. One that runs out of steps may have up to 50 meV left. The size correction (after Kumagai and Oba) uses a static permittivity of 7.0 to 7.6 by axis.", "An electron that might trap itself beside it wasn't sought. Only the nearest neighbours are listed, so longer bonds may be left out. HSE06 often makes so wide a gap too narrow, by a few tenths of an eV or, in the widest, by over 2 eV, so levels may lie further from one edge or both than is given, and one just inside the true gap may be missed. The edges' error also passes into the formation energies of charged states, and of those with a shallow or localised carrier.", "The remaining notes are on the crystal's structure and ground state.", "The gap in r²SCAN is typically 20 to 30% too narrow, by our tests."], "caution": "Some of these results are doubtful; see the notes after them.", "structure": {"cell": {"a": 11.991, "b": 6.971, "c": 6.532}, "sites": [["Mg", "8b", 0.1706, 0.1625, 0], ["Zn", "4a", 0, 0.3251, 0.4845], ["Se", "4a", 0, 0.3421, 0.8607], ["S", "8b", 0.163, 0.1692, 0.3759]], "relaxed_in": "r²SCAN", "starting_structure": "a calculated one from the Alexandria database"}, "values": {"host_band_gap_eV": 3.81, "stable_charges": [0], "transition_levels": [], "formation_energy_with_fermi_level_at_valence_band_top_eV": {"0": -0.03}, "formation_energy_with_fermi_level_in_mid_gap_eV": -0.03, "growth_for_these_energies": {"favours_the_defect": "most", "chemical_potentials_from_elements_at_0_K_eV": {"S": -0.26, "Se": 0.0}, "in_equilibrium_with": ["the phases into which the crystal would decompose, in its place", "solid ZnSe from the Materials Project", "solid ZnS from the Materials Project"]}, "opposite_growth": {"chemical_potentials_from_elements_at_0_K_eV": {"S": -0.44, "Se": -0.03}, "in_equilibrium_with": ["the phases into which the crystal would decompose, in its place", "solid MgS from the Materials Project", "solid MgSe from the Materials Project"], "adds_to_formation_energy_eV": 0.15}}, "ground_state": {"method": "r²SCAN", "program": "our DFT code", "energy_above_hull_meV_per_atom": 36, "magnetic_order": "none"}, "notes_on_the_results": {"notes": ["Aligned by the mean electrostatic potential, HSE06's valence-band top lies 0.40 eV below r²SCAN's, and its conduction-band bottom 0.04 eV above r²SCAN's, whose gap is 3.37 eV with the supercell's settings. Unless it is said below, a deep level stays put while those edges move, so its depth changes by that edge's shift.", "At a charge of 0, it has 2 Zn at 2.37 Å and 2 Mg at 2.47 Å, where Se had 2 Zn at 2.46 Å and 2 Mg at 2.57 Å. At a charge of +1 the defect has the localised hole. 71% of its orbital is on one Se, with 12% on another Se nearby. The first Se's 2 bonds to Zn, of 2.47 Å, lengthen by between 0.01 and 1.02 Å, and its 2 bonds to Mg, of 2.57 Å, lengthen by 0.04 Å. The Se moves 0.47 Å relative to those neighbours.", "These energies put the crystal 36 meV per atom above its competing phases of other formulas, so it is taken as level with them, which narrows the chemical potentials' range or fixes them.", "The following capture's numbers are only for information, and aren't settled, since the energy of one of its two charges isn't. At a charge of +1 the defect can capture an electron from the conduction-band bottom, which frees 3.58 eV. The atoms then move, by 6.6 amu^½ Å in mass-weighted distance, and give 1.14 eV to phonons, so the emission peaks at 2.44 eV. Of that relaxation, 0.16 eV is the correction for the cell's size, mostly for the ions' polarisation beyond it. The motion and its forces are only those within the cell. By the forces that set off that motion, the phonons' mean energy is 20 meV, and so the Huang–Rhys factor is 58. That makes the band 0.35 eV wide at half its height in the cold, and 0.59 eV at 300 K. The two states' parabolas cross 1.3 eV up, which is the classical barrier to capture without light. Any error in HSE06's gap passes into these energies.", "A hole traps itself beside it by 0.23 eV, and in the perfect crystal by 0.20 eV, so the defect hardly binds it, and the energy and levels at a charge of +1 aren't counted.", "These numbers aren't settled, and are only for information. With the Fermi level at the valence-band top, the formation energy came out at 0.75 eV at a charge of +2 and −0.25 eV at +1. A localised carrier's energy is from an orbital of the distorted cell without it, and moves with its band edge from r²SCAN to HSE06. Counted from the valence-band top, the runs put the level (+1/0) at 0.23 eV.", "When neutral it costs about nothing, so it mixes freely with the host."]}, "run_times": {"this_property": ["Our DFT code, r²SCAN single point (12 atoms, 36 k-points): 14 s on 4 vCPUs (Intel Xeon Platinum 8259CL).", "Our DFT code, HSE06 single point (12 atoms, 3×3×3 k-mesh): 29 s on 16 vCPUs (AMD EPYC).", "Our DFT code, r²SCAN single point with band energies (12 atoms, 105 k-points, bands at 4 k-points): 11 s on 4 vCPUs (Intel Xeon 6975P-C).", "Our DFT code, r²SCAN DFPT Γ-point phonons, permittivity and Born charges with their ground state (12 atoms, 36 k-points, further k-points of its own for the field's response): 39 s on 16 vCPUs (AMD EPYC).", "pydefect, finite-size charge corrections, 26 runs: 1 to 4 s each on 4 vCPUs, summing to 60 s.", "Its runs, timed or not, include those on the perfect crystal, and any on an element, but not those behind its hull of competing phases."]}}